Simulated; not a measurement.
{"formula": "PbWO4", "space_group": "I4_1/a", "property": "the electronic and static permittivities, Born charges and optical vibrations at Γ", "method": {"name": "the dielectric response, starting from the crystal as relaxed in r²SCAN", "program": "our DFT code", "run_in": "r²SCAN", "as_run": ["Our DFT code calculated the response to a field and the vibrations at Γ by perturbation theory in r²SCAN, for the relaxed crystal."], "by_quantity": ["birefringence: r²SCAN, of the electrons alone, at long wavelengths; in size", "refractive index: r²SCAN, of the electrons alone, at long wavelengths"], "in_general": "Perturbation theory gives the electronic permittivity and, except in most magnets, the Born charges. Where it can't take the ground state's functional, another stands in. Harmonic vibrations give the ions' part. Against measurements, r²SCAN's electronic permittivity was typically 5% off (HSE06's 2%), at worst 31% high or 66% low, and the top frequency 3%. Across 120 crystals, r²SCAN's static permittivity was typically 4% off below 20, and 21% above. Our DFT code gives the electrons' response and force constants. A repeat uses VASP. Our own scripts take slopes where runs give only forces or Berry phases, impose symmetry and sum rules, find the modes, and apply Gonze and Lee's formulas."}, "notes": ["Our DFT code calculated the response to a field and the vibrations at Γ by perturbation theory in r²SCAN, for the relaxed crystal."], "structure": {"origin_choice": 2, "cell": {"a": 5.482, "c": 12.029}, "sites": [["Pb", "4a", 0, 0.25, 0.125], ["W", "4b", 0, 0.25, 0.625], ["O", "16f", 0.1412, 0.0182, 0.7073]], "relaxed_in": "r²SCAN", "starting_structure": "a measured one from the Crystallography Open Database"}, "values": {"electronic_permittivity": 4.57, "static_permittivity": 23.9, "refractive_index": 2.137, "birefringence": 0.062, "lowest_optical_vibration_at_Γ_in_cm⁻¹": 59, "highest_vibration_at_Γ_without_the_longitudinal_shift_in_cm⁻¹": 918, "highest_vibration_at_Γ_with_the_longitudinal_shift_in_cm⁻¹": 918}, "notes_on_the_results": {"notes": ["Electronic permittivity ε∞, with the ions held: 4.66 in the plane of a and b and 4.39 along c, with a mean of 4.57. Well below the gap and above the vibrations, the mean gives a refractive index of 2.137, and the birefringence is 0.062, with the lower index for a field along c.", "Born charges in e, as means over directions: Pb +3.85, W +4.82, O −2.17 (principal values −4.00, −1.59 and −0.92).", "Static permittivity, with the ions free and the cell held: 22.7 in the plane of a and b and 26.4 along c, with a mean of 23.9. Of the 19.4 that the ions add to the mean, 9.72 comes from the vibration at 77 cm⁻¹ (kinetic energy 46% Pb, 32% W and 23% O) and 6.28 from that at 61 cm⁻¹ (54% Pb, 35% W and 10% O). The polar vibrations' mean frequency, weighted by what each adds and taken over inverse squares, is 76 cm⁻¹.", "Optical vibrations at Γ, without the longitudinal shift, run from 59 to 918 cm⁻¹, and number 33. The lowest one's kinetic energy is 81% W and 16% O, and the highest one's 100% O. With the field that a long polar wave brings, the polar vibrations reach 885 cm⁻¹ at most, so the highest frequency is still the 918 of one that isn't polar."]}, "run_times": {"this_calculation": ["Our DFT code, r²SCAN DFPT Γ-point phonons, permittivity and Born charges with their ground state (12 atoms, 75 k-points, 144-point k-mesh for the field's response in a reduced basis, 672-point k-mesh for the sum of the electric susceptibility): 2.3 min on 16 vCPUs (AMD EPYC)."]}}